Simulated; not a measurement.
{"formula": "Ba3Pt4Al4", "space_group": "Cmcm", "property": "surface energy and work function", "of": {"face": "(1 0 0)", "termination": "Ba, with Pt at 0.98 Å beneath it as cut"}, "method": {"name": "r²SCAN on a slab", "program": "dft", "known_error": "In our r²SCAN tests, work functions were 0.2 eV too low on average and up to 0.7 (37 faces of 16 crystals), and five elements' mean surface energies within 21% of measurement; compounds' are untested."}, "notes": ["The surface stress is rough: in our test on one face of a metal, it went from 0.8 to 1.9 N/m with the mesh and the thickness.", "The cut isn't flat, but goes round some atoms.", "The cut breaks 20.4 Ba–Pt (3.58 to 4.06 Å), 12.2 Ba–Ba (3.82 to 4.14 Å) and 4.1 Pt–Al (2.51 Å) bonds per nm², for the two new faces together.", "The slab is bare and stoichiometric. A learned potential (PET-OMat) chose its cut and starting positions, from which r²SCAN relaxed it. A reconstruction may have been missed, and no other thickness was tried.", "The values leave out spin–orbit coupling."], "structure": {"cell": {"a": 10.707, "b": 8.179, "c": 12.011}, "sites": [["Ba", "4c", 0, 0.0085, 0.25], ["Ba", "8e", 0.22, 0, 0], ["Pt", "8f", 0, 0.3113, 0.5735], ["Pt", "8g", 0.189, 0.3322, 0.25], ["Al", "8f", 0, 0.385, 0.1273], ["Al", "8g", 0.1328, 0.6333, 0.25]], "relaxed_in": "r²SCAN", "starting_structure": "a calculated one from the Materials Project", "slab": {"atoms": 44, "thickness_A": 10.7, "surface_cell": {"a": 8.18, "b": 12.01, "gamma": 90.0}}}, "values": {"surface_energy_J_per_m2": 0.8, "work_function_eV": 1.97, "tensile_surface_stress_averaged_over_directions_N_per_m": -0.3, "outer_atoms_move_out_from_slab_middle_A": {"Ba": -0.18}}, "ground_state": {"method": "r²SCAN", "program": "dft", "energy_above_hull_meV_per_atom": 16, "magnetic_order": "none"}, "run_times": {"this_property": ["The learned potential PET-OMat, first guess at the structure, which DFT may not use (22 atoms): 9 s on 4 vCPUs (AMD EPYC).", "The learned potential PET-OMat, screening and relaxations of candidate slabs, 3 runs (at most 112 atoms): from 93 s (1 face) to 6.5 min (13 faces) on 16 vCPUs (AMD EPYC), summing to 10 min.", "r²SCAN relaxation in a fixed cell, 4 runs (cell with vacuum): from 33 s (22 atoms, 36 k-points, 5 steps) to 80 s (44 atoms, 18 k-points, 6 steps) on 16 vCPUs (AMD EPYC), summing to 3.5 min.", "r²SCAN single point, 7 runs: from 34 s (22 atoms, 81 k-points, cell with vacuum) to 52 s (22 atoms, 455 k-points) on 16 vCPUs (AMD EPYC), summing to 4.9 min.", "Together these used 5.0 vCPU-hours.", "These runs were for 4 cuts of its faces together."]}}